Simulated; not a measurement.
{"formula": "ScWN3", "space_group": "P2_1/m", "property": "point defect", "of": {"defect": "N vacancy", "site": ["N", "2e", 0.783, 0.25, 0.759]}, "method": {"name": "HSE06 supercell at one k-point, with the atoms held where r²SCAN left them after a search in PBEsol, and corrected for its size", "program": "VASP 6.6.1, with our DFT code for the band gap and the permittivities, and pydefect 0.10.1 for the correction", "known_error": "Seven anion vacancies' levels were 0.5 eV from measured ones on average."}, "notes": ["VASP then ran HSE06 on three of the defect's structures and on the perfect cell, with the atoms held. Those are the states that were stable in r²SCAN or might become so, and the hybrid hasn't tested any other charge. The valence-band top is the perfect cell's highest level, moved by r²SCAN's step from its k-point to the true top, and the gap of 2.6 eV is HSE06's by our DFT code. These values leave out spin–orbit coupling, which hardly changes the ground state's gap.", "The remaining notes are on the crystal's structure and ground state.", "The gap in r²SCAN is typically 20 to 30% too narrow, by our tests."], "caution": "Some of these results are doubtful; see the notes after them.", "structure": {"cell": {"a": 5.319, "b": 3.466, "c": 7.907, "beta": 107.91}, "sites": [["Sc", "2e", 0.0291, 0.25, 0.3276], ["W", "2e", 0.4823, 0.25, 0.8165], ["N", "2e", 0.2062, 0.25, 0.606], ["N", "2e", 0.6291, 0.25, 0.1129], ["N", "2e", 0.783, 0.25, 0.759]], "relaxed_in": "r²SCAN", "starting_structure": "a calculated one from the Open Quantum Materials Database"}, "values": {"host_band_gap_eV": 2.58, "stable_charges": [3, 2, 1, 0], "further_charges_may_be_stable": true, "transition_levels": [{"charges": "+3/+2", "above_valence_band_eV": 1.7, "below_conduction_band_eV": 0.89}, {"charges": "+2/+1", "above_valence_band_eV": 1.89, "below_conduction_band_eV": 0.7}, {"charges": "+1/0", "above_valence_band_eV": null, "below_conduction_band_eV": null}]}, "ground_state": {"method": "r²SCAN", "program": "our DFT code", "energy_above_hull_meV_per_atom": 4, "magnetic_order": "none"}, "notes_on_the_results": {"notes": ["Charges from +3 to +1 were calculated, in a supercell of 80 atoms whose images lie 10.6 Å apart. There, at one mean-value k-point, away from Γ, VASP relaxed eight defect structures with PBEsol, and then, with r²SCAN, the best at each charge that the defect held. A relaxation stops, often at its first step in the second functional, once it is predicted to gain under 4 meV more in the first or 8 meV in the second, and that gain is counted. One that runs out of steps may have up to 50 meV left. The size correction (after Kumagai and Oba) uses a static permittivity of 14 to 24 by axis. Of three sites it is on the one that is lowest at a charge of +3, by 0.12 and 1.88 eV in PBEsol. Its other charges were started only there, and on another site its levels may differ.", "As the Fermi level rises through the gap, the defect's charge seems to go from +3 to +2, then +1, then 0. (+3/+2) lies 1.70 eV above the valence-band top and 0.89 eV below the conduction-band bottom. (+2/+1) lies 1.89 eV above the valence-band top and 0.70 eV below the conduction-band bottom. (+1/0) isn't settled: at a charge of 0, its electron might trap itself in so polar a crystal, and no distortion that would trap it was calculated. It isn't known whether the defect can turn negative.", "Counting from the valence-band top, the study from r²SCAN's energies, in the same gap, has (+3/+2) at 1.61 eV; (+2/+1) at 1.91 eV; (+1/0) not settled.", "At a charge of +3, one N atom nearby moves 2.9 Å, into the empty site (so that the vacancy is then on that atom's site), and then has 1 W at 1.78 Å and 2 Sc at 2.23 Å. At a charge of +2, with one unpaired electron and 47% of the atoms' spin on one W, one N atom nearby moves 2.8 Å, into the empty site (so that the vacancy is then on that atom's site), and then has 1 W at 1.77 Å and 2 Sc at 2.24 Å. At a charge of +1, its nearest W (at first 1.79 Å away) moves about 0.15 Å outwards.", "At a charge of +1, HSE06 leaves a force of 0.7 eV/Å, net of any in the perfect cell, on an atom, so that state might gain up to some tenths of an eV by relaxing.", "At a charge of +3 and +2 the vacancy has moved from the site that is named to a neighbouring one, which may be of another kind. Only the nearest neighbours are listed, so longer bonds may be left out.", "The study in r²SCAN has these doubts, which the hybrid hasn't tested. A separate search, for the crystal's doping limits, found this defect lower, with a formation energy at the valence-band top of 0.36 eV at a charge of +1 and 5.06 eV at −1, though perhaps on another site. So a stable charge or a level may be missing or wrong here.", "The charge +2 is stable by only 0.09 eV, which is within this method's error, so it may not be stable at all. HSE06 often makes so wide a gap too narrow, by a few tenths of an eV or, in the widest, by over 2 eV, so levels may lie further from one edge or both than is given, and one just inside the true gap may be missed."]}, "run_times": {"this_property": ["Our DFT code, r²SCAN single point (10 atoms, 72 k-points): 7 s on 4 vCPUs (AMD EPYC).", "Our DFT code, HSE06 single point with band energies (10 atoms, 72 k-points, bands at 4 k-points): 72 s on 16 vCPUs (AMD EPYC).", "Our DFT code, r²SCAN single point with band energies (10 atoms, 150 k-points, bands at 4 k-points): 8 s on 4 vCPUs (AMD EPYC).", "Our DFT code, r²SCAN DFPT Γ-point phonons, permittivity and Born charges with their ground state (10 atoms, 120 k-points, further k-points of its own for the field's response): 31 s on 16 vCPUs (AMD EPYC).", "pydefect, finite-size charge corrections, 14 runs: 2 to 3 s each on 4 vCPUs, summing to 30 s.", "Its runs, timed or not, include those on the perfect crystal, and the semilocal search for the defect's structures."]}}